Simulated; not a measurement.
{"formula": "Sr2MgSi2O7", "space_group": "P-42_1m", "property": "relaxed structure and ground state", "method": {"name": "PBEsol", "program": "dft", "in_general": "The crystal is relaxed with density functional theory in a plane-wave PAW code, using PBEsol, a GGA functional, with spin. DFT starts from a learned potential's guess (PET-MAD or PET-OMat) where that lies near the starting structure, and from the starting structure too where the guess goes far. A few collinear magnetic orders are tried wherever a moment survives, and the relaxation keeps the starting symmetry unless such an order lowers it. All this is at 0 K, for perfectly ordered crystals, without zero-point energy, spin–orbit coupling, a Hubbard U or long-range dispersion forces."}, "structure": {"cell": {"a": 8.004, "c": 5.143}, "sites": [["Sr", "4e", 0.1655, 0.6655, 0.4922], ["Mg", "2a", 0, 0, 0], ["Si", "4e", 0.3608, 0.8608, 0.0572], ["O", "2c", 0, 0.5, 0.8328], ["O", "4e", 0.36, 0.86, 0.7438], ["O", "8f", 0.0796, 0.189, 0.798]], "relaxed_in": "PBEsol", "starting_structure": "a measured one from the Crystallography Open Database", "before_relaxation": {"space_group": "P-42_1m", "cell": {"a": 8.011, "c": 5.164}, "sites": [["Sr", "4e", 0.1659, 0.6659, 0.4926], ["Mg", "2a", 0, 0, 0], ["Si", "4e", 0.3647, 0.8647, 0.0542], ["O", "2c", 0, 0.5, 0.842], ["O", "4e", 0.3616, 0.8616, 0.7494], ["O", "8f", 0.0788, 0.1947, 0.8111]]}}, "values": {"volume_Å3_per_atom": 13.73, "density_g_per_cm3": 3.71, "formation_energy_eV_per_atom": -3.054, "band_gap_eV": 4.54, "least_direct_gap_eV": 4.82, "magnetic_order": "none"}, "measured": ["Measured at 293 K: a = 8.011 Å and c = 5.164 Å (Endo et al., Inorganic Chemistry, 2010; COD 4317123). The relaxed volume is 0.6% smaller. In the measured cell, the relaxed fractional coordinates put every atom within 0.09 Å of its measured place."], "notes_on_the_results": {"notes": ["Relaxed Sr₂MgSi₂O₇: space group P-42_1m, 24 atoms in the primitive cell, 13.73 Å³ per atom, 3.71 g/cm³", "Neighbours: Sr has 8 O at 2.53 to 2.77 Å. Mg has 4 O at 1.94 Å [MgO₄ tetrahedron, angles 107 to 115°]. Si has 4 O (1 at 1.61, 2 at 1.64 and 1 at 1.67 Å) [SiO₄ tetrahedron, angles 102 to 117°]. O1 has 2 Si at 1.67 Å (141° apart) and 2 Sr at 2.56 Å. O2 has 1 Si at 1.61 Å and 3 Sr (1 at 2.55 and 2 at 2.74 Å). O3 has 1 Si at 1.64 Å, 1 Mg at 1.94 Å and 2 Sr at 2.53 and 2.77 Å. The shortest Mg–Si distance is 3.11 Å, Sr–Si 3.15 Å, Si–Si 3.15 Å, Sr–Sr 3.75 Å and Sr–Mg 3.92 Å.", "Formation energy: −3.054 eV per atom, from fcc Sr (space group Fm-3m), hcp Mg (space group P6_3/mmc), Si (space group Fd-3m) and O₂ molecules.", "Magnetism: no moments survive from a start with parallel spins.", "Band gap (PBEsol): 4.54 eV, indirect, from Z to Γ. The least direct gap is 4.82 eV, at Γ."]}, "run_times": {"this_calculation": ["PBEsol single point, 2 runs (24 atoms): 14 s (128 k-points) and 31 s (24 k-points, spin-polarised) on 4 vCPUs.", "PBEsol relaxation (24 atoms, 24 k-points, 6 steps): 10 s on 4 vCPUs (AMD EPYC).", "PBEsol single point with band energies, 2 runs (24 atoms, 24 k-points): 21 s (bands at 38 k-points) and 28 s (bands at 13 k-points) on 4 vCPUs (AMD EPYC).", "Together these used 6.9 vCPU-minutes."]}}